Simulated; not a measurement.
{"formula": "Mo5Si3", "space_group": "I4/mcm", "property": "vacancy", "of": {"defect": "Si vacancy", "site": ["Si", "4a", 0, 0, 0.25], "charge": 0}, "method": {"name": "r²SCAN supercell, relaxed in a fixed cell", "program": "dft", "known_error": "In 25 pure metals the vacancy's energy was 0.3 eV from the measured one on average and up to 1.1 eV off; no alloy or metallic compound was checked, and of magnetic compounds only two oxides, whose O vacancies were 0.3 and 0.9 eV too high."}, "notes": ["It is in a supercell of 48 atoms that repeats every 9.6 Å.", "In the compound the chemical potential of Si is at most its element's, and wherever it is lower, the vacancy costs less by as much.", "An element's sites are numbered in the order in which the structure lists them."], "values": {"formation_energy_with_its_atom_put_in_its_element_eV": 2.54, "the_same_with_no_atom_moved_eV": 2.72, "element_as": "Si (space group Fd-3m)", "change_of_net_moment_muB": 0.0}, "structure": {"cell": {"a": 9.644, "c": 4.891}, "sites": [["Mo", "4b", 0, 0.5, 0.25], ["Mo", "16k", 0.077, 0.224, 0], ["Si", "4a", 0, 0, 0.25], ["Si", "8h", 0.1672, 0.6672, 0]], "relaxed_in": "r²SCAN", "starting_structure": "a measured one from the Crystallography Open Database"}, "ground_state": {"method": "r²SCAN", "program": "dft", "energy_above_hull_meV_per_atom": 0, "magnetic_order": "none"}, "notes_on_the_results": {"notes": ["Of the sites that DFT relaxed, the cheapest is Si1.", "Relaxing moves the nearest atoms: 2 Si by 0.12 Å inwards on average; 8 Mo by 0.02 Å inwards on average.", "A learned potential (PET-OMat) gave DFT its first guesses, and found no other low minimum by pushing the atoms around this vacancy. Also relaxed: Si2, 0.61 eV higher (its largest move is Mo's 0.12 Å)."]}, "run_times": {"this_property": ["The learned potential PET-OMat, relaxations of a supercell with a vacancy (47 atoms, 2 defect positions): 17 s on 16 vCPUs (Intel Xeon).", "r²SCAN relaxation in a fixed cell, 3 runs (3×3×3 k-mesh): from 37 s (48 atoms, 4 steps) to 74 s (47 atoms, 5 steps) on 16 vCPUs (AMD EPYC), summing to 2.7 min.", "r²SCAN single point, 7 runs: from 13 s (47 atoms, 3×3×3 k-mesh) to 1.8 min (16 atoms, 600 k-points) on 16 vCPUs (AMD EPYC), summing to 6.1 min.", "r²SCAN single point, 2 runs: 9 s (16 atoms, 81 k-points) and 73 s (47 atoms, 3×3×3 k-mesh) on 4 vCPUs (AMD EPYC).", "Together these used 2.5 vCPU-hours.", "Its runs, timed or not, include those on the perfect crystal, but not any shared ones behind its element's energy."]}}